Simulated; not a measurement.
{"formula": "Cr5S4", "space_group": "I4/m", "property": "magnetic moments under pressure", "method": {"name": "r²SCAN, from cells of slightly less and more volume with the shape and atoms relaxed, at 0 K", "program": "dft", "known_error": "In our tests of r²SCAN on three strongly magnetic metals, the net moment's fall with pressure was within 12% of the measured one in two of them, but three times too small in YFe₂, and in 29 crystals whose d ln m/d ln V was 1 or more, another meta-GGA found no magnetic order in half, and typically differed by a factor of two in the rest."}, "notes": ["r²SCAN can give V, Cr or Mn moments that are too large, or that the real metal lacks, and may then make it far too soft. In one test, on ten metals in which a third or more of the atoms were of those elements and had at least 1 μB, three bulk moduli were 24 to 43% below the measured ones, and the rest within 18%.", "The remaining notes are on the crystal's structure and ground state.", "r²SCAN can give a metal moments that are too large, or that the real one lacks, and can choose the wrong order.", "r²SCAN's large moments on Cr made several metals' volumes over 5% too large in our tests.", "r²SCAN puts the magnetic metals Cr, Fe and Co too low in energy beside many of their compounds, so this crystal's energy above the hull may be too high."], "caution": "Some of these results are doubtful; see the notes after them.", "values": {"log_moment_slope_with_log_volume": 0.67, "hydrostatic_bulk_modulus_GPa": 52.7}, "structure": {"cell": {"a": 9.192, "c": 3.505}, "sites": [["Cr", "2a", 0, 0, 0], ["Cr", "8h", 0.2954, 0.3795, 0], ["S", "8h", 0.0627, 0.2548, 0]], "relaxed_in": "r²SCAN", "starting_structure": "a calculated one from the Open Quantum Materials Database"}, "ground_state": {"method": "r²SCAN", "program": "dft", "energy_above_hull_meV_per_atom": 65, "magnetic_order": "antiferromagnetic"}, "notes_on_the_results": {"notes": ["With 2% less and more volume (steps of 0.02 in ln V), and the shape and atoms relaxed, in the same magnetic order, the pressure changes by +1.10 and −1.01 GPa, which is a bulk modulus of 52.7 GPa. Each 1% of volume changes a by 0.38% and c by 0.23%.", "The integral of the spin density's size, which is 2.01 μB per atom, changes by −1.38% when squeezed and by +1.31% when stretched, so d ln m/d ln V is 0.67.", "Its elastic constants didn't settle whether the structure is mechanically stable, and these results are for it with its symmetry kept."]}, "run_times": {"this_property": ["r²SCAN relaxation in a fixed cell, 5 runs (18 atoms, 288 k-points, spin-polarised): from 27 s (1 step) to 54 s (4 steps) on 16 vCPUs (Intel Xeon), summing to 3.4 min."]}}